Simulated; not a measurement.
{"formula": "CrMn6SnN2", "space_group": "P4/mmm", "property": "orbital make-up of the electronic states", "method": {"name": "r²SCAN, with Löwdin's projections of the states", "program": "our DFT code", "known_error": "In our tests on 61 crystals, our DFT code and VASP agreed within 0.05 eV on a centre and 1 point on a share nine times in ten, but another choice of orbitals often changes a share by 10 to 60% of itself, and typically moves a centre by 0.1 eV, or by 0.3 for an early metal's d and 0.7 for a metal's p."}, "notes": ["Our DFT code projects the states on free atoms' orbitals, made orthogonal by Löwdin's method, and our own script averages over energy, so counts and shares are approximate.", "A shell's centre is the mean energy of the middle 80% of its filled states, over all its element's atoms, and its marks are the means around their 10% and 90% points. Its count includes its share of the bonds, so a formally empty shell has one too.", "What a shell has below the lowest energy that is counted, as in the 2s bands of N, O and F, is left out, so its count can be short.", "Energies are from the Fermi level, and states are counted down to −12 eV, or −17 for Sn 5s. A shell may have gaps between its marks, so its centre is a mean and needn't be a level. Weight in a distant band can pull a mark far out, and the centre too.", "Densities of states are of both spins, and are converged to about 5%, except beside narrow peaks and in dips. Those at the Fermi level are averaged over about 0.1 eV, so beside a steep edge they take in its tail.", "The rest of the states lies in shells that aren't named, such as most elements' outer s, or in no orbital, as between the atoms. Most metals' empty p shells aren't projected on, so their neighbours' counts and shares take in part of that weight.", "These states are calculated without spin–orbit coupling, which would split Sn 5p.", "The remaining notes are on the crystal's structure and ground state.", "r²SCAN can give a metal moments that are too large, or that the real one lacks, and can choose the wrong order.", "r²SCAN's large moments on Mn made several metals' volumes over 5% too large in our tests."], "caution": "The crystal's structure or ground state is in some doubt; see the notes after the results.", "structure": {"cell": {"a": 4.074, "c": 7.934}, "sites": [["Cr", "1a", 0, 0, 0], ["Mn", "1b", 0, 0, 0.5], ["Mn", "1c", 0.5, 0.5, 0], ["Mn", "4i", 0, 0.5, 0.243], ["Sn", "1d", 0.5, 0.5, 0.5], ["N", "2g", 0, 0, 0.2498]], "relaxed_in": "r²SCAN", "starting_structure": "a calculated one, made by putting other elements into a structure from the Materials Project or the Crystallography Open Database and relaxing it with the learned potential PET-OMat"}, "values": {"filled_shells": {"Cr 3d": {"electrons_per_atom": 4.9, "centre_eV": -2.41, "lower_mark_eV": -5.4, "upper_mark_eV": -0.7}, "Mn 3d": {"electrons_per_atom": 5.6, "centre_eV": -3.24, "lower_mark_eV": -5.4, "upper_mark_eV": -1.1}, "Sn 5s": {"electrons_per_atom": 1.6, "centre_eV": -8.52, "lower_mark_eV": -9.9, "upper_mark_eV": -3.0}, "Sn 5p": {"electrons_per_atom": 3.4, "centre_eV": -3.7, "lower_mark_eV": -6.7, "upper_mark_eV": -1.0}, "N 2p": {"electrons_per_atom": 4.4, "centre_eV": -6.03, "lower_mark_eV": -7.6, "upper_mark_eV": -2.6}}, "states_at_the_fermi_level_per_eV_per_atom": 0.43, "mean_states_per_eV_per_atom_in_ranges_from_the_fermi_level": {"−1.5 to 0 eV": 0.5, "−0.3 to 0 eV": 0.42, "0 to 0.3 eV": 0.49, "0 to 1.5 eV": 0.76}, "shares_at_the_fermi_level_percent": {"Mn 3d": 67, "Cr 3d": 9, "Sn 5p": 4, "N 2p": 3, "Sn 5s": 1, "the rest": 16}, "states_at_the_fermi_level_per_eV_per_atom_of_its_element": {"Cr 3d": 0.39, "Mn 3d": 0.48, "Sn 5s": 0.029, "Sn 5p": 0.19, "N 2p": 0.06}}, "ground_state": {"method": "r²SCAN", "program": "our DFT code", "energy_above_hull_meV_per_atom": 37, "magnetic_order": "ferrimagnetic"}, "notes_on_the_results": {"notes": ["Within 1.5 eV of the Fermi level the density of states, per eV and atom and averaged over about 0.1 eV, is highest (1.05) at +1.25 eV. Within 1.5 eV of the Fermi level it is lowest (0.41) at −0.15 eV.", "The remaining notes are on the crystal's structure and ground state.", "In its magnetic order, a distortion strains the crystal by up to 1.4% and shifts atoms by up to 0.06 Å, which is averaged out in the structure that is given."]}, "run_times": {"this_property": ["Our DFT code, r²SCAN single point with density of states (10 atoms, 405 k-points, 2,304-point k-mesh for the density of states, spin-polarised): 60 s on 16 vCPUs (AMD EPYC)."]}}